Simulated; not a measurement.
{"formula": "Y3ScO6", "space_group": "Cmc2_1", "property": "point defect", "of": {"defect": "Y on Sc's site"}, "method": {"name": "DD-RSH-CAM supercell at one k-point, with the atoms held where r²SCAN left them after a search in PBEsol, and corrected for its size", "program": "VASP 6.6.1, with our DFT code for the band gap and the permittivities, and pydefect 0.10.1 for the correction"}, "notes": ["Charges from +2 to −2 were calculated, in a supercell of 80 atoms whose images lie 10.5 Å apart. There, at one mean-value k-point, away from Γ, VASP relaxed 16 defect structures with PBEsol, and then, with r²SCAN, the best at each charge that the defect held. A relaxation stops, often at its first step in the second functional, once it is predicted to gain under 4 meV more in the first or 8 meV in the second, and that gain is counted. One that runs out of steps may have up to 50 meV left. The size correction (after Kumagai and Oba) uses a static permittivity of 14.4 to 17.9 by axis.", "VASP then ran DD-RSH-CAM on four of the defect's structures and on the perfect cell, with the atoms held. Those are the states that were stable in r²SCAN or might become so, and the hybrid hasn't tested any other charge. The valence-band top is the perfect cell's highest level, moved by r²SCAN's step from its k-point to the true top, and the gap of 6.8 eV is DD-RSH-CAM's by our DFT code. DD-RSH-CAM's share of exact exchange falls from 100% at short range to 25% at long range, which is the inverse of the crystal's electronic permittivity, and is half way between at 0.3 Å.", "An electron that might trap itself beside it wasn't sought. This Y has no valence electron left to give once the defect's charge is 0, so at +2 the further holes are on the host's atoms. Only the nearest neighbours are listed, so longer bonds may be left out.", "In our tests on nine oxides of Zn, Cd or main-group metals, DD-RSH-CAM's gap was always wider than the measured one, by 0.7 eV on average. So this gap may be too wide, and levels may lie nearer one edge or both than is given.", "The remaining notes are on the crystal's structure and ground state.", "The gap in r²SCAN is typically 20 to 30% too narrow, by our tests."], "caution": "Some of these results are doubtful; see the notes after them.", "values": {"host_band_gap_eV": 6.78, "stable_charges": null, "transition_levels": [{"charges": "+2/+1", "above_valence_band_eV": null, "below_conduction_band_eV": null}, {"charges": "+1/0", "above_valence_band_eV": null, "below_conduction_band_eV": null}]}, "structure": {"cell": {"a": 8.909, "b": 10.938, "c": 5.533}, "sites": [["Y", "4a", 0, 0.1028, 0], ["Y", "8b", 0.1998, 0.3874, 0.053], ["Sc", "4a", 0, 0.3388, 0.57], ["O", "4a", 0, 0.2775, 0.2254], ["O", "4a", 0, 0.4825, 0.8346], ["O", "8b", 0.1557, 0.2477, 0.7494], ["O", "8b", 0.1608, 0.0147, 0.2743]], "relaxed_in": "r²SCAN", "starting_structure": "a calculated one from the Alexandria database"}, "ground_state": {"method": "r²SCAN", "program": "our DFT code", "energy_above_hull_meV_per_atom": 66, "magnetic_order": "none"}, "notes_on_the_results": {"notes": ["The study in r²SCAN has these doubts. A hole traps itself beside it by 0.57 eV, and in the perfect crystal by 0.55 eV, so the defect hardly binds it, and the energy and levels at a charge of +1 aren't counted. The hybrid ran only on its structures, so a level beside a charge of +1 isn't settled here either.", "As the Fermi level rises through the gap, the defect's charge seems to go from +2 to +1, then 0. (+2/+1) isn't settled, and came out 0.97 eV above the valence-band top and 5.80 eV below the conduction-band bottom. (+1/0) isn't settled, and came out 1.18 eV above the valence-band top and 5.60 eV below the conduction-band bottom. No negative state was found to be stable in the gap.", "Counting from the valence-band top, the study from r²SCAN's energies, in HSE06's gap of 5.4 eV, has (+1/0) at 0.57 eV. That puts (+1/0) 4.82 eV below HSE06's conduction-band bottom. That study's energy at a charge of +1 isn't plain r²SCAN's, whose self-interaction tends to spread a carrier. The trapped hole's energy is taken from its orbital, as calculated in the same structure without that carrier. Not all of that study's levels are settled.", "At a charge of 0, it has 5 O at 2.13 to 2.37 Å, where Sc had 5 O at 1.98 to 2.35 Å. At a charge of +1, with one unpaired electron and 87% of the atoms' spin on two O, it has 5 O at 2.11 to 2.38 Å, where Sc had 5 O at 1.98 to 2.35 Å. At a charge of +2, it has 6 O at 2.16 to 2.30 Å, where Sc had 5 O at 1.98 to 2.35 Å, and lies 0.7 Å off the site, and 2 O atoms have moved 0.8 Å off their sites, and two O have formed a bond of 1.53 Å.", "At a charge of +2, DD-RSH-CAM leaves a force of 1.1 eV/Å, net of any in the perfect cell, on an atom, so that state might gain up to some tenths of an eV by relaxing. With self-interaction taken out, the study in r²SCAN traps a hole 0.57 eV from the valence-band top, at a charge of +1. Methods can differ by half an eV or more on such a carrier, even on one structure.", "The remaining notes are on the crystal's structure and ground state.", "The crystal lies 66 meV per atom above another structure of this formula, one built by analogy with a form of Ho₃ScO₆, in space group R-3."], "on_the_method": {"known_error": "This sort of defect wasn't checked systematically, but donors' levels deeper than 0.1 eV were 0.4 eV from measured ones on average, and anion vacancies' 0.2 eV."}}, "run_times": {"this_property": ["Our DFT code, r²SCAN DFPT permittivity and Born charges with their ground state (20 atoms, 36 k-points, further k-points of its own for the field's response): 12 s on 16 vCPUs (AMD EPYC).", "Our DFT code, RPA@r²SCAN dielectric matrix at one q-point with its ground state (20 atoms, 2 k-points, 1,125 empty bands, 150 eV screening cutoff): 34 s on 16 vCPUs (AMD EPYC).", "Our DFT code, DD-RSH-CAM single point (20 atoms, 36 k-points): 89 s on 16 vCPUs (AMD EPYC).", "Our DFT code, DD-RSH-CAM's screened stand-in single point with band energies (20 atoms, 36 k-points, bands at 3 k-points): 1.9 min on 16 vCPUs (AMD EPYC).", "Our DFT code, r²SCAN single point (20 atoms, 36 k-points): 12 s on 4 vCPUs (AMD EPYC).", "Our DFT code, HSE06 single point with band energies (20 atoms, 36 k-points, bands at 3 k-points): 87 s on 16 vCPUs (AMD EPYC).", "Our DFT code, r²SCAN single point with band energies (20 atoms, 64 k-points, bands at 4 k-points): 14 s on 4 vCPUs (AMD EPYC).", "Our DFT code, r²SCAN DFPT Γ-point phonons, permittivity and Born charges with their ground state (20 atoms, 36 k-points, further k-points of its own for the field's response): 52 s on 16 vCPUs (AMD EPYC).", "pydefect, finite-size charge corrections, 25 runs: 2 to 5 s each on 4 vCPUs, summing to 66 s.", "Its runs, timed or not, include those on the perfect crystal, and the semilocal search for the defect's structures."]}}